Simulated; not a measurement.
{"material": "amorphous Lu₀.₉Al₀.₁O₁.₅ on monolayer MoS₂", "family": "amorphous insulators on monolayer channels", "design": {"channel": "MoS2", "host": "Lu", "guest": "Al", "share": 0.1, "nitrogen": 0}, "what": "one periodic stack of amorphous Lu₀.₉Al₀.₁O₁.₅ and monolayer MoS₂, with two interfaces", "formula": "Al4Lu40Mo12H8O70S24", "method": "A stack is periodic, with one perfect trigonal prismatic sheet of 12 formula units between the two faces of a film of the insulator. The film was melted and quenched alone by the learned potential PET-MAD, with every mass set to 25 u, and four hydrogens on each face, which extra anions balance (two H₂O in an oxide). Restraints kept it within 21 Å, the anions apart, and each hydrogen on an anion near its face. That potential, with D3's dispersion, laid the sheet on the film and set the stack's height. Then r²SCAN+rVV10 relaxed its atoms for up to about eight steps at Γ, and r²SCAN at one other k-point lined up the sheet and the film's middle by the potentials at their atoms. The insulator's edges are medians over 6 cells of the glass alone, which PET-MAD quenched and r²SCAN relaxed. They are from PBE0 with 1/ε∞ of exact exchange, in one snapshot of PET-MAD's zero-point and 300 K vibrations. The sheet is cut from the 2H crystal, as r²SCAN+rVV10 relaxes that. Its edges are the free sheet's in HSE06, each moved as spin–orbit coupling moves r²SCAN's. The code is our DFT code, but for the crystal, the spin–orbit shifts and the glass's ε∞, which are VASP's.", "check_against_measurements": {"summary": "This method failed its check, against 20 barriers for holes by photoemission on MoS₂ and WS₂ of one or more layers. A change of insulator was 1.31 eV off (root mean square), where 0.5 was allowed and predicting no change gives 1.28. The values were 1.0 eV off, and the worst, one each of TiO₂ and ZnO, 2.5 eV. Three changes of channel on silica were 0.95 eV off, against 0.57. Six conduction edges by internal photoemission were from 0.4 eV too low to 1.4 eV too high. These figures are from before hydrogen was tethered to the anions in the melt. The channel's gap, which the barrier for electrons subtracts, is unchecked, as are the density, the permittivity and the bonds.", "properties": {}}, "caveats": ["The barriers rest on the dipoles of the film's faces, which the potential and the assumed amount of hydrogen set, and the standard errors leave that out. The potential feels no long-range field, and nothing keeps a film unpolarised. So a stack's barriers are for the film's middle, between faces whose own can differ by 2 eV. An insulator that is grown on a sheet may meet it quite differently, and its screening of the sheet's gap isn't included.", "A stack has a gap if r²SCAN gives it over 0.3 eV at its one k-point. The others are averaged in, and the mean is unsound if they are the majority.", "By our own rule, a cell is partly crystallised if its cations' strongest Bragg peak is over half a perfect crystal's. Glassy ones have 0.15 to 0.4 of it, and some lie between.", "The hybrid's gaps of these glasses can miss those of real films by about 2 eV either way. Silica's is 9.9 eV against a measured 8.9 (Afanas'ev and Stesmans, 2000).", "The quick quench leaves defects in some films, such as molecules of water, or silicon with under four anions."], "this_stack": {"electron_barrier_ev": 2.602, "hole_barrier_ev": 1.032, "r2scan_gap_at_one_k_point_ev": 1.387}, "mean_of_all_stacks": {"electron_barrier_ev": 3.189, "hole_barrier_ev": 0.446, "percent_with_a_gap": 100.0}, "partly_crystallised": false, "strongest_bragg_peak_of_the_cations": 0.424, "closest_pair_across_without_hydrogen": {"atoms": "S–O", "angstrom": 2.48}, "hydrogens_on_no_anion": 0, "oxygens_with_two_or_more_hydrogens": 0, "quench_ps": 14.1, "structure_from_learned_potential": {"lattice_angstrom": [[11.0, 0.0, 0.0], [-5.5, 9.526, 0.0], [0.0, 0.0, 23.907]], "sites_fractional": [["Mo", 0.1682, 0.6609, 0.0612], ["S", 0.8348, 0.3284, 0.9945], ["S", 0.8348, 0.3279, 0.1244], ["Mo", 0.3343, 0.9936, 0.06], ["S", 0.0035, 0.6624, 0.9949], ["S", 0.9992, 0.6624, 0.1254], ["Mo", 0.1701, 0.1621, 0.0584], ["S", 0.8354, 0.8279, 0.9934], ["S", 0.8352, 0.8306, 0.1239], ["Mo", 0.335, 0.4947, 0.0598], ["S", 0.0033, 0.163, 0.9935], ["S", 0.0017, 0.1624, 0.1208], ["Mo", 0.5015, 0.8277, 0.0597], ["S", 0.1694, 0.4971, 0.9949], ["S", 0.1683, 0.4932, 0.1254], ["Mo", 0.5006, 0.3275, 0.0594], ["S", 0.1689, 0.9937, 0.994], ["S", 0.1662, 0.9954, 0.1243], ["Mo", 0.6692, 0.6633, 0.059], ["S", 0.3361, 0.3297, 0.994], ["S", 0.3346, 0.3282, 0.1245], ["Mo", 0.834, 0.9943, 0.0577], ["S", 0.5008, 0.6614, 0.9945], ["S", 0.5023, 0.6613, 0.1246], ["Mo", 0.6679, 0.162, 0.0591], ["S", 0.3331, 0.8255, 0.9961], ["S", 0.3368, 0.8286, 0.1254], ["Mo", 0.8365, 0.4948, 0.0592], ["S", 0.5003, 0.1611, 0.9946], ["S", 0.5016, 0.1619, 0.1247], ["Mo", 0.0007, 0.8285, 0.0593], ["S", 0.6681, 0.4949, 0.9947], ["S", 0.6707, 0.4957, 0.1226], ["Mo", 0.002, 0.3301, 0.0588], ["S", 0.6658, 0.9948, 0.9934], ["S", 0.67, 0.9964, 0.1238], ["Lu", 0.9893, 0.8965, 0.7504], ["Lu", 0.7161, 0.256, 0.3392], ["O", 0.5278, 0.9084, 0.5729], ["O", 0.1901, 0.1501, 0.8393], ["O", 0.2017, 0.8377, 0.2432], ["O", 0.3416, 0.8301, 0.3422], ["O", 0.5425, 0.4082, 0.7735], ["O", 0.7614, 0.7574, 0.7289], ["O", 0.7215, 0.4712, 0.3326], ["Lu", 0.9658, 0.6183, 0.5353], ["O", 0.805, 0.2198, 0.5871], ["O", 0.7431, 0.5185, 0.6557], ["O", 0.3651, 0.9451, 0.9012], ["Lu", 0.9805, 0.9514, 0.5059], ["O", 0.9002, 0.7604, 0.5539], ["Lu", 0.1683, 0.6487, 0.2918], ["O", 0.9355, 0.3018, 0.3647], ["O", 0.5202, 0.1385, 0.5567], ["O", 0.9461, 0.4018, 0.5051], ["Lu", 0.2169, 0.1342, 0.4019], ["Lu", 0.0426, 0.2179, 0.8258], ["O", 0.6309, 0.6678, 0.6169], ["Lu", 0.3597, 0.0124, 0.2973], ["O", 0.8345, 0.8694, 0.4218], ["O", 0.0328, 0.6376, 0.353], ["O", 0.9938, 0.9811, 0.6617], ["O", 0.8033, 0.3834, 0.7466], ["O", 0.4444, 0.8928, 0.6789], ["O", 0.2157, 0.0204, 0.7323], ["O", 0.6844, 0.4317, 0.5281], ["Lu", 0.2133, 0.4486, 0.6611], ["O", 0.8322, 0.9786, 0.5578], ["O", 0.2658, 0.2914, 0.6944], ["O", 0.2331, 0.4372, 0.8154], ["Lu", 0.7125, 0.2364, 0.5071], ["O", 0.3337, 0.6078, 0.5952], ["O", 0.1757, 0.6044, 0.7112], ["Lu", 0.3295, 0.6489, 0.7772], ["Lu", 0.855, 0.6777, 0.3782], ["O", 0.1787, 0.9543, 0.35], ["O", 0.2959, 0.831, 0.7908], ["O", 0.2853, 0.149, 0.2681], ["Lu", 0.5673, 0.5582, 0.5374], ["O", 0.5782, 0.2032, 0.2607], ["O", 0.2096, 0.6011, 0.4351], ["Lu", 0.9535, 0.5265, 0.6915], ["Al", 0.6578, 0.7444, 0.4366], ["O", 0.6992, 0.0581, 0.35], ["Lu", 0.8859, 0.0962, 0.4012], ["Lu", 0.9841, 0.4729, 0.4206], ["O", 0.0195, 0.8129, 0.8287], ["O", 0.3743, 0.4996, 0.4852], ["O", 0.5275, 0.7943, 0.8116], ["O", 0.3716, 0.2191, 0.4721], ["Lu", 0.4707, 0.3302, 0.294], ["Lu", 0.6547, 0.3136, 0.8094], ["O", 0.0997, 0.3108, 0.5846], ["Lu", 0.5228, 0.9186, 0.3955], ["O", 0.7276, 0.9899, 0.6774], ["Lu", 0.5971, 0.554, 0.7092], ["Lu", 0.213, 0.1035, 0.6469], ["Lu", 0.3363, 0.7001, 0.5152], ["O", 0.6073, 0.5064, 0.2411], ["O", 0.0519, 0.1285, 0.3441], ["O", 0.9752, 0.1169, 0.2433], ["Lu", 0.4895, 0.9614, 0.8338], ["Lu", 0.0607, 0.9909, 0.2826], ["O", 0.5666, 0.1759, 0.6644], ["Lu", 0.5939, 0.3353, 0.6065], ["O", 0.4894, 0.184, 0.3592], ["O", 0.2266, 0.4949, 0.3143], ["Lu", 0.5547, 0.3606, 0.4262], ["Lu", 0.5086, 0.7622, 0.6407], ["Lu", 0.85, 0.7579, 0.6379], ["O", 0.1467, 0.952, 0.4579], ["Al", 0.6719, 0.9396, 0.5292], ["Lu", 0.1851, 0.801, 0.4163], ["O", 0.4244, 0.3664, 0.5855], ["O", 0.3916, 0.3674, 0.3706], ["O", 0.0722, 0.1653, 0.4594], ["O", 0.9232, 0.2415, 0.883], ["O", 0.9193, 0.033, 0.7813], ["O", 0.2989, 0.9746, 0.6205], ["O", 0.1599, 0.0811, 0.5592], ["O", 0.0104, 0.7443, 0.6932], ["Lu", 0.83, 0.5635, 0.2568], ["Lu", 0.2459, 0.2934, 0.5242], ["O", 0.5289, 0.7305, 0.3906], ["Lu", 0.3043, 0.0034, 0.5239], ["O", 0.9731, 0.3018, 0.6833], ["O", 0.1834, 0.7613, 0.5284], ["O", 0.9592, 0.6481, 0.4477], ["Lu", 0.2414, 0.8409, 0.704], ["Al", 0.4819, 0.02, 0.6213], ["O", 0.9671, 0.4624, 0.2612], ["O", 0.6755, 0.0979, 0.7845], ["Lu", 0.708, 0.9152, 0.761], ["O", 0.4294, 0.6044, 0.7085], ["O", 0.7737, 0.4231, 0.876], ["Lu", 0.3349, 0.2331, 0.7714], ["O", 0.6588, 0.587, 0.4373], ["O", 0.4383, 0.1322, 0.8135], ["O", 0.9008, 0.7617, 0.2917], ["O", 0.7323, 0.3232, 0.4246], ["O", 0.004, 0.5182, 0.6065], ["Lu", 0.2327, 0.9747, 0.8522], ["Lu", 0.0407, 0.3119, 0.2902], ["Lu", 0.3428, 0.5308, 0.3936], ["Lu", 0.7439, 0.1922, 0.705], ["O", 0.3909, 0.9056, 0.4615], ["Al", 0.9736, 0.3641, 0.5745], ["Lu", 0.9141, 0.1102, 0.6296], ["O", 0.7061, 0.048, 0.4693], ["O", 0.5961, 0.7654, 0.5022], ["H", 0.2088, 0.8454, 0.2031], ["H", 0.5992, 0.2036, 0.2215], ["H", 0.9466, 0.1055, 0.2046], ["H", 0.5799, 0.5376, 0.2084], ["H", 0.2824, 0.446, 0.85], ["H", 0.8859, 0.3034, 0.8889], ["H", 0.7643, 0.4637, 0.9099], ["H", 0.9681, 0.7172, 0.8413]]}, "structure_after_r2scan": {"lattice_angstrom": [[11.0, 0.0, 0.0], [-5.5, 9.526, 0.0], [0.0, 0.0, 23.907]], "sites_fractional": [["Mo", 0.1228, 0.6232, 0.0518], ["S", 0.7896, 0.2905, 0.9843], ["S", 0.7894, 0.2906, 0.1152], ["Mo", 0.2897, 0.9568, 0.0505], ["S", 0.9578, 0.6239, 0.9852], ["S", 0.9539, 0.6246, 0.1161], ["Mo", 0.1228, 0.1241, 0.0485], ["S", 0.79, 0.7905, 0.9829], ["S", 0.7889, 0.7914, 0.114], ["Mo", 0.2891, 0.4573, 0.0496], ["S", 0.9564, 0.1253, 0.9828], ["S", 0.9546, 0.1225, 0.1124], ["Mo", 0.4548, 0.7902, 0.0495], ["S", 0.123, 0.4591, 0.9845], ["S", 0.1227, 0.455, 0.1159], ["Mo", 0.4552, 0.2901, 0.0497], ["S", 0.1249, 0.957, 0.9839], ["S", 0.1212, 0.9579, 0.1149], ["Mo", 0.6228, 0.625, 0.0485], ["S", 0.2898, 0.2913, 0.9836], ["S", 0.2882, 0.2899, 0.1147], ["Mo", 0.7888, 0.9569, 0.048], ["S", 0.4548, 0.6241, 0.9836], ["S", 0.4567, 0.624, 0.1145], ["Mo", 0.6224, 0.1247, 0.0497], ["S", 0.2868, 0.789, 0.9855], ["S", 0.2907, 0.7904, 0.116], ["Mo", 0.7893, 0.4569, 0.0497], ["S", 0.4546, 0.1232, 0.985], ["S", 0.4568, 0.1248, 0.1158], ["Mo", 0.9557, 0.791, 0.0493], ["S", 0.6222, 0.4567, 0.9839], ["S", 0.6217, 0.4577, 0.1131], ["Mo", 0.956, 0.2909, 0.0493], ["S", 0.6201, 0.9575, 0.9832], ["S", 0.6234, 0.9574, 0.1141], ["Lu", 0.9993, 0.9217, 0.7577], ["Lu", 0.7327, 0.2646, 0.3439], ["O", 0.538, 0.9189, 0.5763], ["O", 0.1549, 0.1284, 0.823], ["O", 0.2226, 0.8437, 0.2452], ["O", 0.3577, 0.8438, 0.3466], ["O", 0.5573, 0.4195, 0.7748], ["O", 0.7674, 0.764, 0.7314], ["O", 0.738, 0.4841, 0.3405], ["Lu", 0.9783, 0.6302, 0.5402], ["O", 0.8214, 0.24, 0.597], ["O", 0.7574, 0.534, 0.6578], ["O", 0.3557, 0.9472, 0.9033], ["Lu", 0.9944, 0.9636, 0.5105], ["O", 0.9101, 0.7707, 0.5577], ["Lu", 0.1939, 0.6631, 0.2983], ["O", 0.9528, 0.3152, 0.3682], ["O", 0.5354, 0.1497, 0.5603], ["O", 0.9617, 0.4137, 0.5095], ["Lu", 0.2343, 0.1492, 0.4063], ["Lu", 0.0301, 0.2352, 0.7972], ["O", 0.6411, 0.6806, 0.6203], ["Lu", 0.3777, 0.0254, 0.3007], ["O", 0.8478, 0.8831, 0.4277], ["O", 0.0418, 0.6497, 0.3533], ["O", 0.0106, 0.9972, 0.6677], ["O", 0.8148, 0.3889, 0.7472], ["O", 0.4572, 0.9051, 0.6841], ["O", 0.2331, 0.0329, 0.7353], ["O", 0.696, 0.44, 0.5293], ["Lu", 0.2262, 0.4619, 0.6669], ["O", 0.845, 0.9911, 0.5621], ["O", 0.2916, 0.3115, 0.6957], ["O", 0.2639, 0.4272, 0.8085], ["Lu", 0.729, 0.2469, 0.5125], ["O", 0.3405, 0.6166, 0.5991], ["O", 0.1805, 0.611, 0.7171], ["Lu", 0.3325, 0.6511, 0.7833], ["Lu", 0.8683, 0.6969, 0.3858], ["O", 0.1978, 0.9707, 0.3533], ["O", 0.3001, 0.8409, 0.795], ["O", 0.3089, 0.166, 0.2719], ["Lu", 0.5828, 0.5705, 0.5417], ["O", 0.5956, 0.2091, 0.2648], ["O", 0.2224, 0.6119, 0.4368], ["Lu", 0.9582, 0.5475, 0.6959], ["Al", 0.6703, 0.758, 0.4416], ["O", 0.717, 0.0684, 0.3548], ["Lu", 0.9022, 0.1101, 0.4065], ["Lu", 0.9975, 0.4844, 0.424], ["O", 0.0156, 0.8116, 0.8307], ["O", 0.386, 0.5117, 0.4897], ["O", 0.5247, 0.7997, 0.8192], ["O", 0.3847, 0.2317, 0.4767], ["Lu", 0.4972, 0.3456, 0.2987], ["Lu", 0.6608, 0.3182, 0.8093], ["O", 0.1104, 0.3215, 0.5924], ["Lu", 0.5384, 0.9332, 0.4006], ["O", 0.7341, 0.9942, 0.6778], ["Lu", 0.6034, 0.5614, 0.7104], ["Lu", 0.2319, 0.1169, 0.6514], ["Lu", 0.3475, 0.7087, 0.5185], ["O", 0.6521, 0.5046, 0.2397], ["O", 0.0652, 0.1413, 0.3475], ["O", 0.0238, 0.1499, 0.2394], ["Lu", 0.4932, 0.9711, 0.838], ["Lu", 0.0802, 0.0083, 0.287], ["O", 0.5738, 0.1863, 0.668], ["Lu", 0.6093, 0.3468, 0.6097], ["O", 0.5072, 0.195, 0.363], ["O", 0.2498, 0.5079, 0.3186], ["Lu", 0.5737, 0.3725, 0.4325], ["Lu", 0.5167, 0.7724, 0.6434], ["Lu", 0.862, 0.7758, 0.6426], ["O", 0.1589, 0.9633, 0.4614], ["Al", 0.6833, 0.9488, 0.5338], ["Lu", 0.1991, 0.8144, 0.4199], ["O", 0.4407, 0.3793, 0.5887], ["O", 0.4102, 0.3788, 0.3749], ["O", 0.0873, 0.1791, 0.4637], ["O", 0.9727, 0.3078, 0.8643], ["O", 0.8905, 0.0212, 0.7885], ["O", 0.3109, 0.9825, 0.6228], ["O", 0.1727, 0.0929, 0.5637], ["O", 0.0197, 0.7617, 0.6983], ["Lu", 0.8688, 0.5829, 0.2704], ["Lu", 0.2598, 0.3055, 0.5293], ["O", 0.5427, 0.744, 0.395], ["Lu", 0.3185, 0.0151, 0.5279], ["O", 0.9958, 0.2819, 0.7058], ["O", 0.194, 0.7701, 0.5308], ["O", 0.9733, 0.6589, 0.4517], ["Lu", 0.251, 0.852, 0.7077], ["Al", 0.493, 0.0297, 0.6253], ["O", 0.9952, 0.4753, 0.2643], ["O", 0.6712, 0.1055, 0.7858], ["Lu", 0.6927, 0.9045, 0.7607], ["O", 0.4411, 0.623, 0.7139], ["O", 0.7868, 0.4339, 0.875], ["Lu", 0.3411, 0.2533, 0.7757], ["O", 0.6717, 0.6008, 0.4416], ["O", 0.4415, 0.1484, 0.8211], ["O", 0.9182, 0.7844, 0.2994], ["O", 0.747, 0.3284, 0.4296], ["O", 0.0177, 0.5271, 0.6135], ["Lu", 0.2307, 0.9764, 0.847], ["Lu", 0.0647, 0.326, 0.2946], ["Lu", 0.361, 0.5416, 0.3989], ["Lu", 0.7504, 0.1958, 0.707], ["O", 0.4025, 0.9172, 0.4653], ["Al", 0.9893, 0.378, 0.5783], ["Lu", 0.9284, 0.1193, 0.6351], ["O", 0.7198, 0.0585, 0.4741], ["O", 0.6062, 0.776, 0.5066], ["H", 0.2276, 0.8477, 0.2049], ["H", 0.6238, 0.2189, 0.2261], ["H", 0.0009, 0.1422, 0.2002], ["H", 0.6316, 0.5188, 0.2018], ["H", 0.2595, 0.4174, 0.8488], ["H", 0.9243, 0.3585, 0.8731], ["H", 0.7777, 0.4908, 0.9032], ["H", 0.9694, 0.7126, 0.8387]]}, "definitions": "The barrier for holes is the channel's valence edge less the insulator's, and that for electrons is the insulator's conduction edge less the channel's. By our own rule, the glass's valence edge passes over one filled level for every 20 anions, which in oxides usually puts it 0.2 to 0.7 eV under the highest, and with nitrogen can put it further. Its conduction edge passes over up to as many empty levels that are spread over fewer than ten atoms.", "run_times": ["r²SCAN and HSE06 on the channel in our DFT code, 2 runs (3 to 12 atoms): 8 to 30 s each on 16 vCPUs (AMD EPYC, Intel Xeon).", "melt, quench and vibrations of the glass with PET-MAD, 6 runs (100 atoms): 1,459 to 2,030 s each on 4 vCPUs (AMD EPYC, Intel Xeon).", "r²SCAN relaxation of the glass in our DFT code, 6 runs (100 atoms): 178 to 624 s each on 16 vCPUs (AMD EPYC, Intel Xeon).", "levels of the glass in our DFT code, once with HSE06 and twice with dielectric-dependent PBE0, 6 runs (100 atoms): 453 to 827 s each on 16 vCPUs (AMD EPYC, Intel Xeon).", "melt and quench of the film with PET-MAD, 16 runs (122 atoms): 729 to 2,105 s each on 4 vCPUs (AMD EPYC, Intel Xeon).", "relaxation of the sheet on the film with PET-MAD and D3, 16 runs (158 atoms): 280 to 616 s each on 4 vCPUs (AMD EPYC, Intel Xeon).", "r²SCAN+rVV10 relaxation of the stack in our DFT code, 16 runs (158 atoms): 95 to 241 s each on 16 vCPUs (AMD EPYC, Intel Xeon)."]}